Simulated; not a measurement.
{"formula": "Ge2SeS", "space_group": "R3m", "property": "shifts of the vibrations at Γ with pressure", "method": {"name": "harmonic modes at Γ, from force constants by displacements in r²SCAN+rVV10, in cells with 1% less and more volume, with the shape and atoms relaxed", "program": "The DFT code, with our own scripts for the modes and their slopes", "known_error": "In our tests on 14 insulators without moments, half of 62 measured slopes, all under 10 cm⁻¹ per GPa, were met within 0.4, and nine in ten within 1.1."}, "notes": ["A Grüneisen parameter is −d ln ν/d ln V, and a slope is that times the frequency over the bulk modulus, both at zero pressure and 0 K.", "Under 50 cm⁻¹ neither a Grüneisen parameter nor a slope counts as a value, since a small error in the forces can change them much.", "In our tests, two codes' Grüneisen parameters differed by up to 0.15 for lines above 170 cm⁻¹, and mostly by up to 0.4 for those from 90 to 150, and none under 90 was compared. For a line near 90 cm⁻¹ that pressure softens fast, they were −5.9 and −4.4.", "Polar modes are taken at their transverse frequencies."], "caution": "The crystal's structure or ground state is in some doubt; see the notes after the results.", "structure": {"cell": {"a": 3.591, "c": 26.787}, "sites": [["Ge", "3a", 0, 0, 0], ["Ge", "3a", 0, 0, 0.164], ["Se", "3a", 0, 0, 0.5513], ["S", "3a", 0, 0, 0.3819]], "relaxed_in": "r²SCAN+rVV10", "starting_structure": "a calculated one from the Alexandria database"}, "values": {"highest_mode_slope_cm-1_per_GPa": -12.8, "highest_mode_gruneisen_parameter": -0.51, "least_gruneisen_parameter_of_modes_from_50_cm-1": -0.51, "modes": [{"frequency_cm-1": 34, "symmetry": "E", "allowed_in": "Raman and infrared", "gruneisen_parameter": null, "slope_cm-1_per_GPa": null, "kinetic_energy_and_motion": "Ge 62%, Se 21%, S 17%"}, {"frequency_cm-1": 56, "symmetry": "A1", "allowed_in": "Raman and infrared", "gruneisen_parameter": 4.6, "slope_cm-1_per_GPa": 18.7, "kinetic_energy_and_motion": "Ge 59%, Se 22%, S 19%"}, {"frequency_cm-1": 189, "symmetry": "E", "allowed_in": "Raman and infrared", "gruneisen_parameter": -0.12, "slope_cm-1_per_GPa": -1.7, "kinetic_energy_and_motion": "Ge 52%, Se 48%; stretches Ge–Se"}, {"frequency_cm-1": 228, "symmetry": "E", "allowed_in": "Raman and infrared", "gruneisen_parameter": -0.16, "slope_cm-1_per_GPa": -2.7, "kinetic_energy_and_motion": "S 70%, Ge 30%; stretches Ge–S"}, {"frequency_cm-1": 279, "symmetry": "A1", "allowed_in": "Raman and infrared", "gruneisen_parameter": -0.33, "slope_cm-1_per_GPa": -6.7, "kinetic_energy_and_motion": "Ge 53%, Se 47%; stretches Ge–Se"}, {"frequency_cm-1": 350, "symmetry": "A1", "allowed_in": "Raman and infrared", "gruneisen_parameter": -0.51, "slope_cm-1_per_GPa": -12.8, "kinetic_energy_and_motion": "S 68%, Ge 31%; stretches Ge–S"}], "bulk_modulus_GPa": 14, "percent_change_of_axes_for_1_percent_of_volume": {"a": -0.07, "c": 1.14}}, "ground_state": {"method": "r²SCAN+rVV10", "program": "dft", "energy_above_hull_meV_per_atom": 96, "magnetic_order": "none"}, "notes_on_the_results": {"notes": ["A separate calculation of its harmonic spectrum, by frozen waves, found no imaginary mode at its own wavevectors.", "The remaining notes are on the crystal's structure and ground state.", "Another structure of this formula, one from the Materials Project in space group Pmc2_1, lies 65 meV per atom below the crystal.", "In r²SCAN+rVV10, a gap as narrow as this crystal's is often half the real one, or less."]}, "run_times": {"this_property": ["r²SCAN+rVV10 relaxation in a fixed cell, 5 runs (4 atoms, 432 k-points): from 11 s (1 step) to 26 s (5 steps) on 4 vCPUs (AMD EPYC), summing to 91 s.", "r²SCAN+rVV10 finite-difference Γ-point phonons with their ground state, 4 runs (4 atoms): from 33 s (338 k-points) to 78 s (1,024 k-points) on 16 vCPUs, summing to 3.4 min.", "Together these used 60 vCPU-minutes."]}}